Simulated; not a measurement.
{"material": "amorphous Ge₁₆Sb₁₀As₆S₆₈", "nominal_atomic_percent": {"As": 6.0, "Ge": 16.0, "S": 68.0, "Sb": 10.0}, "how_its_cells_were_made": "A learned potential (a NEP) cooled 6 melts of about 100 atoms (starting temperature 1200 K) at 0.7 K/ps, under 0.3 GPa, and another, PET-MAD, annealed them. VASP, in r²SCAN+rVV10 without spin, then relaxed each glass's atoms and volume at 0 K. The melts were cooled under a load, which was chosen to bring six trial glasses near their measured densities. So fast a quench leaves more disorder than a real glass has, and the composition may really crystallise or unmix.", "cell": "Number 6 of 6. One cell's values scatter about the glass's.", "atoms_in_the_cell": {"As": 6, "Ge": 16, "S": 68, "Sb": 10}, "structure": {"method": "A learned potential's quench, last relaxed in r²SCAN+rVV10 by our DFT code.", "cubic_cell_side_angstrom": 14.02, "positions_angstrom": {"As": [[4.93, 5.01, 5.54], [1.54, 12.72, 0.15], [11.87, 5.53, 3.61], [6.04, 1.58, 6.3], [7.21, 9.95, 4.02], [2.14, 4.64, 8.53]], "Ge": [[13.05, 9.97, 6.43], [7.31, 0.72, 10.85], [12.11, 0.6, 3.79], [4.49, 1.45, 0.71], [1.47, 5.95, 12.08], [10.54, 1.98, 1.78], [8.42, 5.25, 6.49], [7.78, 2.09, 0.04], [10.81, 7.51, 5.67], [10.02, 8.9, 12.34], [2.14, 3.71, 0.56], [8.07, 11.31, 10.49], [12.16, 9.46, 9.71], [3.69, 10.01, 0.1], [12.73, 10.84, 12.9], [10.72, 2.76, 10.5]], "S": [[3.57, 6.38, 8.1], [13.31, 12.77, 13.79], [4.39, 9.15, 6.88], [5.52, 13.09, 3.79], [9.29, 1.11, 9.79], [4.68, 13.97, 5.47], [10.46, 10.36, 8.53], [12.34, 1.74, 11.61], [7.96, 0.48, 6.53], [12.87, 6.71, 1.98], [3.62, 6.46, 4.41], [9.9, 0.83, 3.57], [7.97, 4.0, 1.23], [6.48, 11.02, 8.97], [4.35, 3.59, 0.13], [11.22, 0.44, 6.81], [1.43, 8.06, 11.39], [3.02, 11.83, 8.44], [4.48, 8.05, 13.46], [5.18, 11.1, 3.87], [9.83, 7.52, 0.04], [13.34, 11.03, 10.75], [2.88, 1.11, 2.32], [12.74, 1.89, 2.02], [1.46, 3.87, 6.46], [3.89, 11.12, 6.7], [8.38, 11.08, 2.43], [10.23, 4.4, 11.88], [0.58, 1.44, 9.1], [7.51, 12.86, 12.05], [6.93, 2.55, 12.06], [13.38, 12.03, 7.16], [12.7, 12.52, 3.57], [11.31, 3.52, 8.52], [6.75, 2.59, 4.39], [12.71, 1.42, 5.82], [1.49, 5.8, 0.31], [2.06, 2.97, 2.68], [11.09, 9.7, 5.36], [10.5, 10.94, 13.11], [4.09, 0.22, 12.91], [10.01, 4.14, 1.48], [7.71, 3.86, 8.08], [2.17, 11.04, 12.8], [11.51, 7.84, 11.06], [2.44, 9.67, 1.92], [6.5, 0.76, 1.29], [9.79, 3.87, 5.37], [6.34, 8.39, 2.62], [5.62, 0.51, 9.44], [1.1, 2.23, 13.32], [13.36, 8.47, 8.08], [13.4, 9.04, 13.99], [3.78, 3.07, 8.66], [5.06, 3.55, 3.78], [3.53, 5.39, 11.33], [0.6, 9.89, 4.83], [9.92, 6.74, 3.75], [9.52, 7.02, 7.39], [8.08, 9.21, 11.26], [13.82, 4.96, 11.07], [2.14, 11.68, 2.18], [6.84, 6.25, 5.29], [9.71, 1.01, 13.97], [1.68, 0.25, 10.39], [12.72, 6.4, 5.57], [9.98, 12.03, 9.59], [5.34, 11.43, 0.39]], "Sb": [[7.17, 9.74, 0.73], [2.27, 1.7, 7.27], [9.52, 2.31, 7.25], [2.96, 1.99, 11.61], [3.84, 7.84, 11.02], [12.48, 3.84, 12.87], [11.51, 8.7, 1.54], [0.66, 12.34, 5.07], [2.49, 7.63, 6.28], [4.77, 12.27, 10.18]]}}, "density": {"method": "The volume that VASP's r²SCAN+rVV10 gave after the learned potential's quench.", "known_error": "It was about 4% under the measured density in 32 chalcogenide glasses and films.", "g_per_cm3": 3.02}, "thermal_conductivity": {"method": "Calculated by the harmonic theory of Allen and Feldman, in r²SCAN+rVV10 without spin, by our plane-wave PAW DFT code. That relaxed the cell's atoms again at its volume, to 0.003 eV/Å, and found its force constants by perturbation theory, at 300 eV and Γ. They were interpolated to 4×4×4 wavevectors, with the long-ranged forces of the Born charges. A mode's diffusivity sums its couplings to the others by the heat flux, and we gave that sum's delta function a Gaussian's standard deviation of 0.59 meV, which is four spacings of the lower half of the modes. The modes have Bose–Einstein statistics, and the structure is frozen at every temperature. Anharmonicity, the long free paths of sound waves, any electrons' heat and a film's interfaces are left out.", "known_error": "It usually reads low, and it failed its check on changes. For about 35 chalcogenide glasses and films at room temperature, it gave a median of about 0.75 of the measured value, and 0.6 to 1.15 for eight in ten. Most bulk selenides read about 0.7, as did Ge₂Sb₂Te₅, the best-measured film, while one laboratory's films and two Te-rich glasses mostly read high. It followed the changes among bulk Ge–Ga–Se glasses, but among like tellurides it did worse than assuming none. Other temperatures are unchecked, and many such glasses soften or crystallise below 600 K.", "at_300_k_w_per_m_k": 0.168, "along_x_y_and_z_at_300_k_w_per_m_k": [0.154, 0.163, 0.185], "by_temperature_w_per_m_k": {"100 K": 0.137, "150 K": 0.152, "200 K": 0.16, "250 K": 0.165, "300 K": 0.168, "400 K": 0.171, "500 K": 0.172, "600 K": 0.173}}, "dielectric_response": {"method": "Perturbation theory in r²SCAN+rVV10 by our DFT code, on one shifted k-point, with the ions' part from the harmonic modes at Γ. One soft mode can dominate that part in a cell.", "known_error": "These weren't checked against measurements, and defect levels in a quenched cell's gap can inflate them. In 99 chalcogenide cells the electronic constant was a median 6% above that of a method in VASP, and the static one 9%.", "electronic_dielectric_constant": 5.33, "static_dielectric_constant": 8.1, "mean_born_charges_e": {"As": 1.79, "Ge": 2.56, "S": -1.14, "Sb": 2.61}}, "run_times": ["r²SCAN+rVV10 relaxation, perturbation theory with a field and Allen–Feldman sums in our DFT code (100 atoms): 584 s on 16 vCPUs (AMD EPYC)."]}